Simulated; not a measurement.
{"formula": "La3Mn4Sn4", "space_group": "Immm", "property": "surface energy and work function", "of": {"face": "(1 0 0)", "termination": "La3Mn4Sn4, with La3Mn4Sn4 at 2.36 Å beneath it as cut"}, "method": {"name": "r²SCAN on a slab", "program": "dft", "known_error": "In our r²SCAN tests on four faces of Fe and Ni, work functions were 0.25 to 1.0 eV too low, and Fe's mean surface energy matched measurement; other magnets' are untested."}, "notes": ["The slab was started in the crystal's magnetic order, and no other was tried at the face.", "The surface stress is rough: in our test on one face of a metal, it went from 0.8 to 1.9 N/m with the mesh and the thickness.", "The moments are sizes, for each element's outermost atoms, however deep those lie. Each is within a sphere whose radius is about 0.4 of its atom's shortest bond, so a change in that bond at the face changes the value by that alone.", "The cut breaks 13.8 La–Mn (3.42 to 3.81 Å), 13.8 La–Sn (3.29 to 3.39 Å) and 6.9 Mn–Sn (2.82 Å) bonds per nm², for the two new faces together.", "The slab is bare and stoichiometric. A learned potential (PET-OMat) chose its cut and starting positions, from which r²SCAN relaxed it. A reconstruction may have been missed, and no other thickness was tried.", "The values leave out spin–orbit coupling.", "The remaining notes are on the crystal's structure and ground state.", "r²SCAN can give a metal moments that are too large, or that the real one lacks, and can choose the wrong order.", "r²SCAN's large moments on Mn made several metals' volumes over 5% too large in our tests."], "structure": {"cell": {"a": 4.711, "b": 7.553, "c": 15.347}, "sites": [["La", "2a", 0, 0, 0], ["La", "4j", 0.5, 0, 0.3733], ["Mn", "8l", 0, 0.3156, 0.3273], ["Sn", "4h", 0, 0.1954, 0.5], ["Sn", "4i", 0, 0, 0.2177]], "relaxed_in": "r²SCAN", "starting_structure": "a calculated one from the Open Quantum Materials Database", "slab": {"atoms": 55, "thickness_A": 11.8, "surface_cell": {"a": 7.55, "b": 15.35, "gamma": 90.0}}}, "values": {"surface_energy_J_per_m2": 1.18, "work_function_eV": 3.75, "tensile_surface_stress_averaged_over_directions_N_per_m": 0.9, "outer_atoms_move_out_from_slab_middle_A": {"La": {"least": -0.14, "greatest": -0.02}, "Mn": -0.1, "Sn": 0.07}, "moment_within_spheres_of_topmost_atoms_μB": {"Mn": 4.21}, "their_moment_within_spheres_in_the_crystal_μB": {"Mn": 4.05}}, "ground_state": {"method": "r²SCAN", "program": "dft", "energy_above_hull_meV_per_atom": 0, "magnetic_order": "antiferromagnetic"}, "run_times": {"this_property": ["The learned potential PET-OMat, first guess at the structure, which DFT may not use (11 atoms): 9 s on 4 vCPUs (Intel Xeon).", "The learned potential PET-OMat, screening and relaxations of candidate slabs, 3 runs (at most 96 atoms): from 33 s (1 face) to 3.4 min (13 faces) on 16 vCPUs, summing to 5.0 min.", "r²SCAN relaxation in a fixed cell, 5 runs (spin-polarised, cell with vacuum): from 1.8 min (22 atoms, 64 k-points, 5 steps) to 5.9 min (55 atoms, 15 k-points, 5 steps) on 16 vCPUs, summing to 20 min.", "r²SCAN single point, 10 runs (spin-polarised): from 1.9 min (11 atoms, 840 k-points) to 8.4 min (55 atoms, 32 k-points, cell with vacuum) on 16 vCPUs, summing to 51 min.", "Together these used 20 vCPU-hours.", "These runs were for 5 cuts of its faces together."]}}